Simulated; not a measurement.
{"formula": "BaSrHfS4", "space_group": "I4mm", "property": "spin–orbit splittings at the band edges", "method": {"name": "r²SCAN with spin–orbit coupling", "program": "dft", "known_error": "In our tests on 11 semiconductors with no atom heavier than tellurium, r²SCAN's split-off energies were typically 5% under the measured ones (in Carrier and Wei, arXiv:cond-mat/0403409), while its gaps are usually too narrow, and its spin splittings have had only one test against measurement (Sakano et al., arXiv:1205.3005)."}, "notes": ["The bands, and so the gap, were made self-consistent with spin–orbit coupling, with no atom moved.", "Coordinates of k are in the reciprocal axes of the conventional cell."], "caution": "The crystal's structure or ground state is in some doubt; see the notes after the results.", "values": {"r²SCAN_gap_without_the_coupling_eV": 1.03, "r²SCAN_gap_with_the_coupling_eV": 1.02, "valence_top_at": "zone-boundary point k = (0.5, 0.5, 0)", "conduction_bottom_at": "Γ", "valence_spin_splitting_meV": 0, "valence_spin_splitting_coefficient_α_eV_Å": "under 0.05", "conduction_spin_splitting_meV": 0, "conduction_spin_splitting_coefficient_α_eV_Å": "under 0.05"}, "structure": {"cell": {"a": 4.899, "c": 15.404}, "sites": [["Ba", "2a", 0, 0, 0], ["Sr", "2a", 0, 0, 0.2834], ["Hf", "2a", 0, 0, 0.6419], ["S", "2a", 0, 0, 0.475], ["S", "2a", 0, 0, 0.806], ["S", "4b", 0, 0.5, 0.1449]], "relaxed_in": "r²SCAN+rVV10", "starting_structure": "a calculated one from the Alexandria database"}, "ground_state": {"method": "r²SCAN+rVV10", "program": "dft", "energy_above_hull_meV_per_atom": 72, "magnetic_order": "none"}, "notes_on_the_results": {"notes": ["Without the coupling, neither edge is a threefold level that lies clear of the other bands, so no split-off energy is given.", "Spins at the valence edge: the band's two branches lie within 1 meV of each other. Near the zone-boundary point k = (0.5, 0.5, 0) they have no splitting that is linear in k, or one with a coefficient under 0.05 eV Å. The fit gives about 0.013, which is too small to be resolved here.", "Spins at the conduction edge: the band's two branches lie within 1 meV of each other. Near Γ they have no splitting that is linear in k, or one with a coefficient under 0.05 eV Å. The fit gives about 0.026, which is too small to be resolved here.", "The remaining notes are on the crystal's structure and ground state.", "At its size, the gap in r²SCAN+rVV10 is typically 20 to 40% too narrow, by our tests, and can be under half the real one."]}, "run_times": {"this_property": ["r²SCAN single point, 2 runs (7 atoms): 10 s (75 k-points) and 14 s (243 k-points) on 4 vCPUs.", "r²SCAN single point with band energies, 4 runs (7 atoms, 75 k-points): from 9 s (bands at 14 k-points) to 14 s (bands at 39 k-points) on 4 vCPUs (AMD EPYC), summing to 43 s.", "r²SCAN+SOC single point with band energies (7 atoms, 75 k-points, with a search for the band edges over many further k-points): 21 s on 16 vCPUs (AMD EPYC).", "Together these used 10 vCPU-minutes."]}}